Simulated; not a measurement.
{"material": "amorphous SiO₂/largely crystalline HfO₂ with an oxide layer of 75% Ge and 25% Pa", "family": "dipole layers between amorphous silica and largely crystalline hafnia", "design": {"dopant": "Pa", "codopant": "Ge", "share": 75}, "added_cations_1e14_per_cm2": {"Ge": 5.44, "Pa": 1.81}, "method": "Learned potentials made this structure. NEP89 quenched the two films, and PET-MAD relaxed them, and then, with every mass set to 25 u, melted the middle of the stack at 5000 K, held it at 3200 K for 4.5 ps, cooled it to 1400 K in 9 ps and then to 100 K, and relaxed it. r²SCAN at 500 eV (PAW, Γ point, dipole correction) then relaxed it for up to 12 steps, towards 0.12 eV/Å. Atoms tagged 0 stayed where the potentials put them, and those tagged 2 moved as one body. The undoped stacks' and crystalline oxides' values were calculated beforehand in the DFT code, with the same PAW files. A threshold shift is the vacuum step of a blank, which is the same stack with a layer of HfO₂, less this stack's.", "check_against_measurements": "This method missed its check: for six elements, differences between mean shifts were 0.32 V off, where 0.25 was allowed and predicting no change gives 0.44. That supports a large change's direction, and not its size. The other quantities are unchecked. No measured shift was compared for Ge. No measured shift was compared for Pa.", "limits": "There is no silicon channel, gate metal or fixed charge, and the layer was put at the interface by hand. The potentials have no explicit long-range electrostatics. PET-MAD's energies favour large dipoles more than r²SCAN's do, so it probably exaggerates differences between layers. The slab's free faces can set its gap. The melt's height is fixed by an assumed volume for each oxide, which the added thickness mostly repeats.", "note": "This is one small glass. Its step scatters from glass to glass by 0.6 to 1.2 V, depending on the layer, so only the mean of many is a prediction. A state's shares are as the DFT code divides it among the atoms, and another division would give other shares.", "zero_of_the_shifts": "The blank only adds HfO₂ to HfO₂, which should shift nothing, yet its vacuum step lies 0.26 ± 0.05 V from that of the stack with no layer, for an unknown cause. So the zero of these shifts is unsure by about that much, and those from the blank were mostly more negative than the measured ones. This layer's mean shift is negative from the blank and positive from the stack with no layer, so the calculation doesn't show which way it moves a threshold.", "threshold_shift_of_all_cells_V": {"mean": -0.126, "standard_error": 0.066, "cells": 125, "mean_from_the_stack_with_no_layer": 0.135}, "r2SCAN": {"vacuum_step_hafnia_less_silica_eV": -0.281, "slab_gap_eV": 2.804, "highest_filled_state_shares": {"Si": 0.0, "O": 0.95, "Hf": 0.04, "Pa": 0.01, "Ge": 0.0}, "lowest_empty_state_shares": {"Si": 0.0, "O": 0.1, "Hf": 0.01, "Pa": 0.89, "Ge": 0.0}, "threshold_shift_V": -1.551, "largest_force_left_eV_per_angstrom": 0.107, "dopants": {"Ge": {"effective_coordination_number": 3.9, "oxygen_bond_angstrom": 1.75, "share_of_its_oxygens_on_Si": 0.48, "share_of_its_oxygens_on_Hf": 0.48}, "Pa": {"effective_coordination_number": 6.05, "oxygen_bond_angstrom": 2.227, "share_of_its_oxygens_on_Si": 0.23, "share_of_its_oxygens_on_Hf": 0.77}}, "Si_O_Si_bridges": 40, "oxygens_on_one_Si": 16, "O_O_bonds": 0}, "structure_from_the_learned_potentials": {"cell_angstrom": [10.5, 10.5, 30.0], "elements": "Si O O O O Si O Si O O O O O O O O Si O O O O Si Si O Si Si Si Si O O O O O O O O O Si O O O Si Si O O O Si O Si Si Si Si O O Si O O O O O O O Si Si O O Si Si O Si O O Hf O O O Hf O O Hf O Hf Hf Hf O O O Hf Hf Hf O O O O O O O O O O O Hf O Hf Hf O O O Hf Hf O Hf O Hf O O O O O Hf Hf O O O O O Hf O O O O Hf Hf O Hf O O O O O O O Hf Hf O O Pa O O O O O O O O Ge O O O Ge O O Ge Ge Ge Ge O Pa O", "tags": "1111100110011010000000000111011101111111110010011001101101101011000000012121111111212112121212121221222211211111112122222122211122122111222212221111111111111111111111111", "positions_angstrom": [[1.638, 8.339, 16.608], [6.247, 4.336, 14.952], [7.47, 9.865, 13.337], [4.221, 6.758, 15.189], [3.962, 0.172, 10.585], [8.188, 0.898, 7.141], [1.486, 5.811, 5.492], [3.784, 0.52, 12.159], [2.879, 6.617, 12.404], [5.612, 6.841, 7.489], [10.018, 4.666, 8.752], [9.025, 3.828, 10.632], [0.341, 5.906, 12.536], [2.063, 1.444, 8.112], [8.624, 9.248, 10.857], [3.98, 1.221, 6.164], [5.26, 0.381, 6.734], [0.76, 6.857, 7.808], [5.217, 0.581, 8.335], [10.128, 4.132, 6.245], [8.543, 2.496, 7.468], [6.962, 6.324, 8.287], [1.515, 7.2, 6.402], [6.756, 0.891, 6.329], [4.861, 9.972, 9.443], [1.725, 5.664, 11.709], [9.659, 2.346, 10.77], [6.177, 0.242, 13.825], [9.312, 0.175, 6.167], [3.79, 2.129, 12.386], [8.481, 6.248, 11.415], [2.208, 4.136, 11.848], [3.102, 7.544, 6.615], [10.004, 10.412, 12.835], [6.485, 1.784, 13.368], [2.357, 0.054, 12.814], [6.228, 9.401, 10.076], [9.242, 2.949, 15.531], [1.291, 10.392, 10.406], [10.205, 1.682, 9.4], [6.812, 5.359, 9.679], [7.751, 2.536, 12.808], [1.259, 4.335, 6.206], [4.125, 8.691, 8.75], [1.484, 5.863, 10.112], [7.865, 5.227, 7.422], [2.407, 1.551, 6.482], [9.347, 8.042, 13.078], [9.366, 6.492, 12.77], [0.943, 5.465, 8.629], [9.067, 4.085, 7.501], [7.722, 9.181, 9.498], [6.385, 5.852, 17.276], [0.387, 9.993, 8.031], [8.773, 9.423, 12.485], [10.398, 1.74, 15.757], [1.448, 0.438, 5.786], [8.34, 1.705, 11.535], [1.808, 2.86, 14.117], [7.754, 7.709, 8.72], [0.425, 2.175, 11.771], [8.077, 10.421, 8.486], [7.844, 4.9, 10.843], [2.929, 3.331, 13.053], [0.643, 8.482, 5.849], [5.111, 9.277, 6.41], [0.287, 9.986, 6.408], [4.492, 8.036, 7.293], [2.027, 2.975, 5.748], [0.948, 0.635, 9.033], [1.867, 4.512, 7.709], [8.377, 10.402, 16.628], [8.533, 9.679, 22.969], [8.272, 1.091, 19.14], [4.652, 9.672, 24.455], [5.776, 0.793, 18.196], [2.098, 2.262, 18.913], [0.736, 9.39, 20.474], [3.315, 0.662, 18.659], [4.703, 7.16, 17.087], [4.38, 8.084, 19.072], [5.645, 7.911, 20.538], [0.699, 0.918, 24.066], [4.409, 0.012, 16.86], [7.418, 0.93, 22.686], [9.893, 4.337, 18.773], [9.388, 6.731, 18.135], [5.95, 0.925, 24.08], [10.008, 0.601, 20.233], [3.29, 6.163, 22.975], [2.908, 1.05, 15.957], [1.844, 9.665, 24.494], [7.4, 7.91, 19.331], [4.653, 6.167, 24.457], [0.684, 6.502, 20.307], [1.845, 6.162, 24.494], [5.86, 5.878, 20.002], [7.098, 6.179, 24.508], [1.848, 2.664, 24.493], [0.457, 0.981, 18.316], [4.703, 4.422, 22.492], [0.701, 7.916, 24.071], [4.699, 0.92, 22.494], [0.7, 4.415, 24.07], [6.281, 3.84, 16.897], [3.496, 9.673, 20.919], [4.656, 2.674, 24.449], [5.716, 6.348, 12.921], [7.707, 5.856, 18.986], [9.59, 7.962, 20.112], [0.784, 2.29, 20.452], [4.752, 0.851, 20.173], [3.411, 6.276, 20.894], [0.213, 4.312, 20.544], [9.946, 0.93, 22.482], [3.493, 2.616, 20.511], [9.95, 7.924, 22.487], [4.703, 7.915, 22.497], [9.903, 9.679, 24.44], [5.949, 4.425, 24.082], [8.536, 6.178, 22.975], [6.13, 9.841, 20.293], [7.421, 7.927, 22.689], [7.099, 2.676, 24.502], [7.095, 9.676, 24.499], [8.737, 9.631, 20.967], [4.106, 4.668, 19.625], [6.036, 2.387, 20.562], [2.172, 0.915, 22.678], [9.904, 6.173, 24.448], [7.348, 3.866, 18.676], [8.534, 2.679, 22.971], [3.289, 9.666, 22.977], [3.489, 5.927, 18.106], [7.275, 9.844, 18.295], [1.329, 7.93, 18.156], [9.947, 4.427, 22.486], [2.176, 7.914, 22.685], [7.42, 4.432, 22.691], [2.172, 4.415, 22.68], [8.874, 2.86, 20.871], [9.906, 2.675, 24.442], [5.952, 7.922, 24.084], [3.288, 2.667, 22.972], [5.839, 8.884, 17.138], [4.68, 3.52, 18.032], [2.335, 7.998, 20.079], [0.659, 9.54, 16.15], [3.219, 8.763, 16.595], [1.771, 3.313, 17.09], [8.675, 6.126, 20.784], [4.944, 10.221, 12.91], [1.97, 4.34, 19.44], [5.654, 0.323, 15.318], [8.849, 2.917, 13.91], [1.659, 2.197, 15.723], [7.91, 2.741, 16.376], [1.281, 6.893, 15.921], [8.492, 5.787, 13.955], [6.848, 5.285, 13.703], [9.992, 4.35, 15.912], [7.138, 4.075, 12.208], [7.535, 2.526, 19.787], [0.893, 0.486, 12.017], [4.074, 6.116, 13.613], [10.025, 10.442, 17.153], [3.904, 4.38, 13.785], [0.558, 5.479, 17.407], [9.471, 9.464, 18.639]]}, "structure_after_r2SCAN": {"cell_angstrom": [10.5, 10.5, 30.0], "elements": "Si O O O O Si O Si O O O O O O O O Si O O O O Si Si O Si Si Si Si O O O O O O O O O Si O O O Si Si O O O Si O Si Si Si Si O O Si O O O O O O O Si Si O O Si Si O Si O O Hf O O O Hf O O Hf O Hf Hf Hf O O O Hf Hf Hf O O O O O O O O O O O Hf O Hf Hf O O O Hf Hf O Hf O Hf O O O O O Hf Hf O O O O O Hf O O O O Hf Hf O Hf O O O O O O O Hf Hf O O Pa O O O O O O O O Ge O O O Ge O O Ge Ge Ge Ge O Pa O", "tags": "1111100110011010000000000111011101111111110010011001101101101011000000012121111111212112121212121221222211211111112122222122211122122111222212221111111111111111111111111", "positions_angstrom": [[1.788, 7.975, 16.483], [6.247, 4.054, 14.835], [7.477, 9.669, 13.248], [4.5, 6.634, 15.069], [3.951, 0.144, 10.575], [8.188, 0.898, 7.141], [1.486, 5.811, 5.492], [3.791, 0.467, 12.153], [2.858, 6.521, 12.401], [5.612, 6.841, 7.489], [10.018, 4.666, 8.752], [8.705, 3.586, 10.277], [0.329, 5.714, 12.522], [2.063, 1.444, 8.112], [8.676, 9.199, 10.8], [3.98, 1.221, 6.164], [5.26, 0.381, 6.734], [0.76, 6.857, 7.808], [5.217, 0.581, 8.335], [10.128, 4.132, 6.245], [8.543, 2.496, 7.468], [6.962, 6.324, 8.287], [1.515, 7.2, 6.402], [6.756, 0.891, 6.329], [4.861, 9.972, 9.443], [1.723, 5.555, 11.699], [9.538, 2.243, 10.648], [6.212, 0.062, 13.77], [9.312, 0.175, 6.167], [3.882, 2.079, 12.353], [8.515, 6.019, 11.343], [2.245, 4.033, 11.796], [3.102, 7.544, 6.615], [10.021, 10.315, 12.818], [6.52, 1.609, 13.345], [2.336, 0.067, 12.785], [6.237, 9.411, 10.07], [9.365, 2.701, 15.402], [1.286, 10.419, 10.412], [10.173, 1.634, 9.305], [6.707, 5.369, 9.652], [7.764, 2.371, 12.761], [1.259, 4.335, 6.206], [4.125, 8.691, 8.75], [1.494, 5.825, 10.111], [7.865, 5.227, 7.422], [2.407, 1.551, 6.482], [9.396, 7.891, 12.942], [9.354, 6.325, 12.712], [0.943, 5.465, 8.629], [9.067, 4.085, 7.501], [7.726, 9.176, 9.487], [6.521, 5.457, 17.152], [0.387, 9.993, 8.031], [8.82, 9.301, 12.429], [10.481, 1.445, 15.576], [1.448, 0.438, 5.786], [8.307, 1.533, 11.476], [1.817, 2.567, 13.979], [7.754, 7.709, 8.72], [0.305, 2.177, 11.676], [8.077, 10.421, 8.486], [7.726, 4.76, 10.759], [2.936, 3.218, 13.013], [0.643, 8.482, 5.849], [5.111, 9.277, 6.41], [0.287, 9.986, 6.408], [4.492, 8.036, 7.293], [2.027, 2.975, 5.748], [0.948, 0.635, 9.033], [1.867, 4.512, 7.709], [8.517, 10.04, 16.482], [8.735, 9.266, 22.805], [8.465, 0.688, 19.01], [4.855, 9.259, 24.292], [5.944, 0.434, 18.101], [2.276, 1.903, 18.725], [0.944, 8.959, 20.285], [3.485, 0.29, 18.556], [4.896, 6.813, 17.02], [4.602, 7.682, 18.968], [5.908, 7.491, 20.418], [0.901, 0.504, 23.902], [4.528, -0.322, 16.791], [7.62, 0.517, 22.522], [9.962, 4.033, 18.634], [9.58, 6.365, 17.957], [6.152, 0.512, 23.916], [10.228, 0.166, 20.068], [3.492, 5.75, 22.811], [3.009, 0.759, 15.875], [2.046, 9.252, 24.33], [7.603, 7.489, 19.166], [4.855, 5.754, 24.293], [0.881, 6.093, 20.086], [2.047, 5.749, 24.33], [6.048, 5.46, 19.843], [7.3, 5.766, 24.344], [2.05, 2.251, 24.329], [0.64, 0.592, 18.116], [4.905, 4.01, 22.328], [0.903, 7.503, 23.907], [4.901, 0.507, 22.33], [0.902, 4.002, 23.906], [6.35, 3.451, 16.758], [3.675, 9.251, 20.76], [4.858, 2.262, 24.285], [5.683, 6.056, 12.746], [7.939, 5.41, 18.811], [9.793, 7.551, 19.914], [0.949, 1.892, 20.254], [4.94, 0.453, 20.066], [3.574, 5.861, 20.738], [0.332, 3.906, 20.382], [10.148, 0.516, 22.318], [3.671, 2.266, 20.355], [10.152, 7.511, 22.323], [4.905, 7.502, 22.333], [10.105, 9.266, 24.276], [6.152, 4.012, 23.918], [8.738, 5.766, 22.811], [6.323, 9.435, 20.146], [7.623, 7.514, 22.525], [7.301, 2.263, 24.338], [7.298, 9.263, 24.335], [8.94, 9.214, 20.794], [4.263, 4.278, 19.517], [6.238, 1.966, 20.46], [2.374, 0.502, 22.514], [10.106, 5.76, 24.284], [7.435, 3.444, 18.525], [8.736, 2.266, 22.807], [3.491, 9.253, 22.813], [3.582, 5.606, 17.989], [7.441, 9.466, 18.17], [1.44, 7.549, 18.02], [10.15, 4.014, 22.322], [2.378, 7.501, 22.521], [7.622, 4.019, 22.527], [2.374, 4.002, 22.516], [9.039, 2.519, 20.706], [10.108, 2.262, 24.278], [6.154, 7.509, 23.92], [3.49, 2.254, 22.808], [5.978, 8.558, 17.019], [4.727, 3.137, 17.874], [2.557, 7.58, 19.903], [0.797, 9.153, 15.985], [3.352, 8.44, 16.557], [1.867, 2.997, 16.936], [8.872, 5.714, 20.619], [4.921, 10.114, 12.892], [2.089, 3.954, 19.263], [5.762, 0.11, 15.282], [8.92, 2.769, 13.792], [1.738, 1.874, 15.584], [8.015, 2.444, 16.204], [1.514, 6.521, 15.787], [8.435, 5.686, 13.903], [6.821, 5.096, 13.65], [10.14, 4.072, 15.826], [7.149, 3.906, 12.158], [7.708, 2.119, 19.636], [0.859, 0.522, 12.014], [4.08, 5.98, 13.555], [10.167, 10.055, 16.994], [3.762, 4.289, 13.88], [0.787, 5.146, 17.336], [9.648, 9.078, 18.469]]}, "run_times": ["melt and quench of 2 cells with the learned potential PET-MAD, 64 runs (169 atoms): 3,075 to 6,263 s each on 4 vCPUs (AMD EPYC, Intel Xeon).", "r²SCAN relaxation, 128 runs (169 atoms): 196 to 2,552 s each on 16 vCPUs (AMD EPYC, Intel Xeon).", "HSE06 single point, 4 runs (169 atoms): 433 to 587 s each on 16 vCPUs (AMD EPYC)."]}